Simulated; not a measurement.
{"title": "On YF₃(010) with one added YF₃ unit, one Y atom takes 3 CH₃ in exchange for the surface's halide", "sort": "ligand exchange", "process": "A model of a step in thermal atomic layer etching. Materials and reagents are varied systematically, so this pair needn't be a known or workable etch.", "surface": "YF₃(010) with one added YF₃ unit. The reacting atom is the added Y. It starts with 6 F as neighbours, of which 1 F is terminal.", "notation": "Each energy is that of its equation's right side less the left, so it's negative where energy is released. What isn't in square brackets is a gas.", "series": [{"series": "On fluorides and fluorinated surfaces, a metal atom takes 3 CH₃ in exchange for the surface's halide", "what_changes": "the surface", "here": "YF₃(010) with one added YF₃ unit"}, {"series": "On YF₃(010) with one added YF₃ unit, one Y atom takes 3 of an anionic ligand in exchange for the surface's halide", "what_changes": "the ligand", "here": "CH₃"}, {"series": "On YF₃(010) with one added YF₃ unit, one Y atom takes one CH₃ after another", "what_changes": "their number", "here": 3}, {"series": "On fluorides and fluorinated surfaces, a metal atom takes as many CH₃ as its valence", "what_changes": "the surface", "here": "YF₃(010) with one added YF₃ unit"}], "method": {"slab": "The slab was cut from the crystal, at r²SCAN+rVV10's lattice, as a stoichiometric and nonpolar one whose ending the learned potential PET-MAD chose. Both its sides were relaxed in r²SCAN+rVV10 before its lowest atoms were held. One formula unit was then put on top, in the lowest place that the potential found, as a model of a rough surface. For this record DFT relaxed all but the 36 held atoms of the slab's 148 (Y₃₇F₁₁₁), in a periodic cell of 13.02 by 13.46 Å at 71° (1.66 nm²) that is 32.5 Å high.", "dft": "Plane-wave PAW DFT in our DFT code, with a cutoff of 570 eV (around which the plane waves fade out), the Γ point alone, Gaussian smearing of 0.02 eV and a dipole correction. Each gas is one molecule in a box, at the same cutoff. Structures were converged on r²SCAN+rVV10's own forces, to 0.03 eV/Å unless a doubt says otherwise, by our optimiser, in which a learned potential only chooses the next point. Each energy is then a single point with a search for lower electronic states, magnetic ones included. The values in HSE06-D3(BJ), rev-vdW-DF2, RPBE and ωB97M-V are such single points on r²SCAN+rVV10's structures, and not those methods' own minima or saddles. RPBE has no dispersion term, so can put a state that dispersion binds, as it does a large adsorbed molecule, far too high.", "search": "Each changed surface was searched with the potential PET-MAD-S 1.6, learned from r²SCAN without spin, with D3(BJ) added, in 432 to 480 relaxations from random starts, short hot dynamics, ligands placed anew and hops of anions. Only forms in which every ligand is whole and bonded to the reacting atom, and no other metal atom has moved by over 1.6 Å, were counted. Those counts include a deeper search, from new starts and with more moves of anions, for the surface with 2 CH₃ on its Y atom and 2 F fewer, the surface with 3 CH₃ on its Y atom and 3 F fewer and the surface without its Y atom and 3 F. The vacancy was also searched without the limit on moves, which gained 0.1 eV at most. More starts were then made from these states' forms and their relatives' (with other ligands, or more or fewer, on this slab or a like one), and most were first relaxed and ranked with a second learned potential. Such a start led DFT to the given form of [the surface with 3 CH₃ on its Y atom and 3 F fewer]. This record's counts and times leave out that ranking, and the starts that weren't kept. Molecules' shapes and spins were searched with the learned potential OrbMol-v2. DFT relaxed the lowest one or few of each, and its own lowest is given. A lower form may exist.", "crystal": "The bulk crystal is YF₃ in the space group Pnma, relaxed in r²SCAN+rVV10, with a 4×3×5 mesh of k-points."}, "known_errors": ["This sort missed our check against the temperatures at which chlorosilanes and TiCl₄ begin to etch fluoride powders, which tests only an order. Over 17 cases, the energy of an atom's whole removal from one flat face in r²SCAN+rVV10 put 28 of 38 like pairs (74%) in the measured order, where the mark was 75% and chance gives 50%. Those cases rest on seven slabs, and no other ligand or sort of surface was tested.", "A search with twice the effort and another seed led DFT to a form of one of the changed surfaces over 0.1 eV lower in 11 of 46 repeated cases (by up to 1.33 eV). Those repeats were made without any deeper search. On halides, slabs with 1.5 to 2.1 times the atoms changed 12 cases' energies by 0.076 eV on average (2.1% of their mean size), and by at most 0.22. VASP, on the same structures and where it found the same total moments, changed 26 cases' energies by 0.035 eV on average (1.3% of their mean size), and by at most 0.18. A finer k-mesh changed 24 cases' energies by 0.007 eV on average (0.2% of their mean size), and by at most 0.08.", "With two or more ligands on the atom, one search alone can miss a far lower form. ", "Molecules and crystals passed our check of the changes between like cases, against measured or tabulated enthalpies, which include the vibrations that these energies lack. r²SCAN+rVV10's mean errors, with their shares of the enthalpies' mean size, were 0.17 eV (5%) for 19 sublimations of halides, 0.10 eV (9%) for 13 gaseous dimers and adducts, 0.31 eV (33%) for 9 gas reactions that each exchange two to four F for Cl (half of it from InF₃ alone) and 0.33 eV (35%) for 4 reactions that form gaseous acetylacetonates. In the first two groups its values mostly lie above the enthalpies. On r²SCAN+rVV10's structures the four shares were 4, 8, 50 and 52% in HSE06-D3(BJ); 11, 10, 39 and 46% in rev-vdW-DF2; 43, 42, 41 and 53% in RPBE; 4, 5, 35 and 24% in ωB97M-V.", "Energies are electronic ones, extrapolated to no smearing, with no zero-point, thermal or entropy terms and no spin–orbit coupling. They hold for this slab and coverage, and the slab's size wasn't varied for this case.", "These are differences between minima. No barrier was calculated, nor any decomposition of the ligands, and each gas is the one written molecule, though some would condense or form larger ones."], "values": [{"quantity": "energy to take up the last ligand from its acid", "definition": "[the surface with 2 CH₃ on its Y atom and 2 F fewer] + CH₄ → [the surface with 3 CH₃ on its Y atom and 3 F fewer] + HF", "eV": {"r²SCAN+rVV10": 3.15, "HSE06-D3(BJ)": 3.0, "rev-vdW-DF2": 3.07, "RPBE": 3.24, "ωB97M-V": 3.09}, "agreement": "The 4 methods with dispersion agree on the sign, and span 0.15 eV, or 5% of r²SCAN+rVV10's value. RPBE, without dispersion, has the same sign as r²SCAN+rVV10."}, {"quantity": "energy for the atom to leave with its ligands", "definition": "[the surface with 3 CH₃ on its Y atom and 3 F fewer] → [the surface without its Y atom and 3 F] + Y(CH₃)₃", "eV": {"r²SCAN+rVV10": 2.78, "HSE06-D3(BJ)": 2.73, "rev-vdW-DF2": 2.32, "RPBE": 0.86, "ωB97M-V": 2.8}, "agreement": "The 4 methods with dispersion agree on the sign, and span 0.48 eV, or 17% of r²SCAN+rVV10's value. RPBE, without dispersion, has the same sign as r²SCAN+rVV10."}, {"quantity": "energy for the atom to leave as its plain halide", "definition": "[the starting surface] → [the surface without its Y atom and 3 F] + YF₃", "eV": {"r²SCAN+rVV10": 3.49, "HSE06-D3(BJ)": 3.33, "rev-vdW-DF2": 3.0, "RPBE": 1.92, "ωB97M-V": 3.41}, "agreement": "The 4 methods with dispersion agree on the sign, and span 0.49 eV, or 14% of r²SCAN+rVV10's value. RPBE, without dispersion, has the same sign as r²SCAN+rVV10."}, {"quantity": "energy of the whole removal from this site", "definition": "[the starting surface] + 3 CH₄ → [the surface without its Y atom and 3 F] + Y(CH₃)₃ + 3 HF", "eV": {"r²SCAN+rVV10": 11.79, "HSE06-D3(BJ)": 11.29, "rev-vdW-DF2": 11.12, "RPBE": 9.98, "ωB97M-V": 11.61}, "agreement": "The 4 methods with dispersion agree on the sign, and span 0.67 eV, or 6% of r²SCAN+rVV10's value. RPBE, without dispersion, has the same sign as r²SCAN+rVV10."}, {"quantity": "energy of the whole removal from the bulk crystal", "definition": "[one Y atom's share of the bulk crystal] + 3 CH₄ → Y(CH₃)₃ + 3 HF", "eV": {"r²SCAN+rVV10": 13.11, "HSE06-D3(BJ)": 12.46, "rev-vdW-DF2": 12.24, "RPBE": 10.68, "ωB97M-V": 13.02}, "agreement": "The 4 methods with dispersion agree on the sign, and span 0.87 eV, or 7% of r²SCAN+rVV10's value. RPBE, without dispersion, has the same sign as r²SCAN+rVV10."}, {"quantity": "energy to take up the last ligand from another reagent", "definition": "[the surface with 2 CH₃ on its Y atom and 2 F fewer] + Al(CH₃)₃ → [the surface with 3 CH₃ on its Y atom and 3 F fewer] + AlF(CH₃)₂", "eV": {"r²SCAN+rVV10": 0.98, "HSE06-D3(BJ)": 0.96, "rev-vdW-DF2": 0.97, "RPBE": 1.18, "ωB97M-V": 0.97}, "agreement": "The 4 methods with dispersion agree on the sign, and span 0.02 eV, or 2% of r²SCAN+rVV10's value. RPBE, without dispersion, has the same sign as r²SCAN+rVV10."}, {"quantity": "energy of the whole removal from this site by that reagent", "definition": "[the starting surface] + 3 Al(CH₃)₃ → [the surface without its Y atom and 3 F] + Y(CH₃)₃ + 3 AlF(CH₃)₂", "eV": {"r²SCAN+rVV10": 5.28, "HSE06-D3(BJ)": 5.18, "rev-vdW-DF2": 4.81, "RPBE": 3.8, "ωB97M-V": 5.27}, "agreement": "The 4 methods with dispersion agree on the sign, and span 0.47 eV, or 9% of r²SCAN+rVV10's value. RPBE, without dispersion, has the same sign as r²SCAN+rVV10."}], "notes": ["In the search for the surface with 2 CH₃ on its Y atom and 2 F fewer, the learned potential met a form 1.85 eV below its own lowest, in which a ligand broke up or bonded to another atom than a metal's, and which DFT didn't calculate. That potential is unreliable where electrons pass to such a metal: it put a hydride on ZrF₄ 2.2 eV lower with its H moved to an F, which in r²SCAN+rVV10 is 2.7 eV higher.", "With 2 CH₃, a form with a ligand on a neighbouring atom may lie lower.", "In the search for the surface with 3 CH₃ on its Y atom and 3 F fewer, the learned potential met a form 1.71 eV below the given one, in which a ligand broke up or bonded to another atom than a metal's, and which DFT didn't calculate. That potential is unreliable where electrons pass to such a metal: it put a hydride on ZrF₄ 2.2 eV lower with its H moved to an F, which in r²SCAN+rVV10 is 2.7 eV higher.", "With 3 CH₃, a form with a ligand on a neighbouring atom may lie lower."], "states": {"about": "All of these are r²SCAN+rVV10's, unless a key names another method. An atom's number is its place in the cell, and a bonded neighbour is any atom within about 1.3 times the sum of the covalent radii. A slab's gap and edges are those of the whole thin slab at its k-points, surface states and underside included, so they aren't the material's own. Where a molecule has no bound empty level, its LUMO is a state of its box. The dipole is the whole cell's, and is positive where its positive end is on top. Numbers differ from state to state. Positions are those of the reacting atom, its ligands and their bonded neighbours, or of the atoms around a vacancy, with the vacuum along +z.", "each": [{"state": "the starting surface", "formula": "Y₃₇F₁₁₁", "bonded_neighbours_Å": {"Y145": "F146 1.98, F148 2.11, F147 2.16, F130 2.22, F131 2.37, F105 2.49"}, "bonds_that_tie_it_to_the_surface_Å": {"Y145": [2.11, 2.16, 2.22, 2.37, 2.49]}, "bader_charges_e": {"Y145": 2.36}, "gap_eV": {"r²SCAN+rVV10": 7.2, "HSE06-D3(BJ)": 8.52}, "band_edges_from_the_vacuum_eV": {"r²SCAN+rVV10": {"highest_filled": -9.33, "lowest_empty": -2.13}, "HSE06-D3(BJ)": {"highest_filled": -10.44, "lowest_empty": -1.92}}, "dipole_e_Å": -0.48, "positions_Å": "F105 6.87 3.29 14.33; F130 4.60 3.50 15.76; F131 5.82 1.09 15.51; Y145 6.50 2.97 16.78; F146 6.09 2.66 18.69; F147 6.69 5.06 16.26; F148 8.32 2.03 16.26"}, {"state": "the surface with 2 CH₃ on its Y atom and 2 F fewer", "formula": "Y₃₇C₂H₆F₁₀₉", "other_starts_relaxed_by_dft_lie_higher_by_eV": [0.03, 0.03, 0.18], "bonded_neighbours_Å": {"Y145": "F146 2.12, F130 2.16, F131 2.37, F105 2.54, C151 2.35, C147 2.52, H148 2.38"}, "bonds_that_tie_it_to_the_surface_Å": {"Y145": [2.12, 2.16, 2.37, 2.54]}, "ligands'_bonds_to_metal_atoms_Å": ["CH₃: C147–Y32 2.53, C147–Y145 2.52", "CH₃: C151–Y145 2.35"], "rise_from_its_starting_place_Å": 0.04, "bader_charges_e": {"Y145": 2.23, "C147": -0.6, "C151": -0.57, "sum over the ligands": -1.34}, "gap_eV": {"r²SCAN+rVV10": 3.74, "HSE06-D3(BJ)": 4.59}, "dipole_e_Å": -0.35}, {"state": "the surface with 3 CH₃ on its Y atom and 3 F fewer", "formula": "Y₃₇C₃H₉F₁₀₈", "other_starts_relaxed_by_dft_lie_higher_by_eV": [0.11, 0.12, 0.16, 0.24], "bonded_neighbours_Å": {"Y144": "F145 2.12, F130 2.35, F105 2.54, C150 2.35, C154 2.42, C146 2.53, H155 2.38, H147 2.38"}, "bonds_that_tie_it_to_the_surface_Å": {"Y144": [2.12, 2.35, 2.54]}, "ligands'_bonds_to_metal_atoms_Å": ["CH₃: C146–Y32 2.54, C146–Y144 2.53", "CH₃: C150–Y144 2.35", "CH₃: C154–Y31 2.62, C154–Y144 2.42"], "rise_from_its_starting_place_Å": 0.05, "bader_charges_e": {"Y144": 2.17, "C146": -0.6, "C150": -0.57, "C154": -0.61, "sum over the ligands": -2.0}, "gap_eV": {"r²SCAN+rVV10": 3.69, "HSE06-D3(BJ)": 4.55}, "band_edges_from_the_vacuum_eV": {"r²SCAN+rVV10": {"highest_filled": -5.63, "lowest_empty": -1.94}, "HSE06-D3(BJ)": {"highest_filled": -6.26, "lowest_empty": -1.71}}, "dipole_e_Å": -0.31, "positions_Å": "Y31 6.25 5.60 14.25; Y32 4.51 2.27 14.05; F105 6.79 3.29 14.34; F130 5.84 1.03 15.51; Y144 6.47 2.87 16.83; F145 8.32 2.02 16.23; C146 4.10 3.51 16.23; H147 4.26 3.60 17.32; H148 3.82 4.54 15.94; H149 3.16 2.93 16.19; C150 6.10 2.34 19.08; H151 5.42 1.48 19.18; H152 7.03 2.03 19.58; H153 5.67 3.13 19.71; C154 6.91 5.24 16.76; H155 7.84 4.79 17.16; H156 7.23 6.28 16.63; H157 6.20 5.30 17.60"}, {"state": "CH₄", "formula": "CH₄", "bonded_neighbours_Å": {"H1": "C2 1.09"}, "bader_charges_e": {"H1": -0.01, "C2": 0.02}}, {"state": "HF", "formula": "HF", "bonded_neighbours_Å": {"H1": "F2 0.92"}, "bader_charges_e": {"H1": 0.72, "F2": -0.72}}, {"state": "the surface without its Y atom and 3 F", "formula": "Y₃₆F₁₀₈", "bonded_neighbours_Å": {"F130": "Y32 2.22, Y31 2.22", "F131": "Y10 2.22, Y32 2.22", "F105": "Y28 2.27, Y31 2.39, Y32 2.46", "Y28": "8 F at 2.22 to 2.46", "Y31": "8 F at 2.22 to 2.45"}, "gap_eV": {"r²SCAN+rVV10": 7.86, "HSE06-D3(BJ)": 9.2}, "dipole_e_Å": 0.0, "positions_Å": "Y28 9.03 2.39 14.11; Y31 6.16 5.57 14.11; F105 6.96 3.32 14.15; F130 4.95 4.20 15.37; F131 5.91 1.01 15.37"}, {"state": "Y(CH₃)₃", "formula": "YC₃H₉", "bonded_neighbours_Å": {"Y1": "C6 2.33, C10 2.33, C2 2.33"}, "bader_charges_e": {"Y1": 1.97, "C2": -0.55, "C6": -0.55, "C10": -0.55}, "homo_lumo_gap_eV": {"r²SCAN+rVV10": 3.41, "HSE06-D3(BJ)": 3.9}, "positions_Å": "Y1 9.30 8.44 9.01; C2 7.37 7.20 9.49; H3 7.43 6.64 10.43; H4 6.53 7.90 9.60; H5 7.08 6.49 8.71; C6 9.71 9.83 10.83; H7 9.95 9.31 11.77; H8 10.51 10.57 10.66; H9 8.80 10.41 11.03; C10 8.83 9.79 7.17; H11 9.60 10.55 6.96; H12 8.64 9.25 6.24; H13 7.91 10.35 7.39"}, {"state": "YF₃", "formula": "YF₃", "bonded_neighbours_Å": {"Y1": "F2 1.99, F4 1.99, F3 1.99"}, "bader_charges_e": {"Y1": 2.32, "F4": -0.77}}, {"state": "Al(CH₃)₃", "formula": "AlC₃H₉", "bonded_neighbours_Å": {"Al1": "C2 1.95, C10 1.95, C6 1.95"}, "bader_charges_e": {"Al1": 2.35, "C10": -0.75}}, {"state": "AlF(CH₃)₂", "formula": "AlC₂H₆F", "bonded_neighbours_Å": {"Al1": "F2 1.66, C3 1.94, C7 1.94"}, "bader_charges_e": {"Al1": 2.41, "F2": -0.89, "C7": -0.77}}]}, "run_times": ["r²SCAN+rVV10 relaxation in our DFT code, with the learned potential PET-MAD choosing the steps, 12 runs (144 to 157 atoms): 86 to 219 s each on 16 vCPUs (AMD EPYC, AMD EPYC 9755, Intel Xeon).", "r²SCAN+rVV10 single point in our DFT code, with a search for lower electronic states, 12 runs (144 to 157 atoms): 148 to 462 s each on 16 vCPUs (AMD EPYC, AMD EPYC 9755, Intel Xeon).", "search for low forms with the learned potential PET-MAD and D3(BJ), 10 runs (144 to 157 atoms): 2,013 to 6,171 s each on 16 vCPUs (AMD EPYC, Intel Xeon).", "rev-vdW-DF2 single point in our DFT code, with a search for lower electronic states, 5 runs (144 to 157 atoms): 72 to 302 s each on 16 vCPUs (AMD EPYC, AMD EPYC 9755, Intel Xeon).", "RPBE single point in our DFT code, with a search for lower electronic states, 5 runs (144 to 157 atoms): 53 to 310 s each on 16 vCPUs (AMD EPYC, AMD EPYC 9755, Intel Xeon).", "HSE06-D3(BJ) single point in our DFT code, with a search for lower electronic states, 5 runs (144 to 157 atoms): 21 to 33 s each on one H100.", "ωB97M-V single point in our DFT code, with a search for lower electronic states, 5 runs (144 to 157 atoms): 54 to 93 s each on one H100.", "search for a molecule's low forms with the learned potential OrbMol-v2, 6 runs (2 to 13 atoms): 12 to 22 s each on 8 vCPUs (AMD EPYC, Intel Xeon).", "r²SCAN+rVV10 relaxation of a molecule in our DFT code, with the learned potential OrbMol-v2 choosing the steps, 6 runs (2 to 13 atoms): 12 to 32 s each on 16 vCPUs (AMD EPYC).", "r²SCAN+rVV10 single point of a molecule in our DFT code, with a search for lower electronic states, 6 runs (2 to 13 atoms): 32 to 58 s each on 8 vCPUs (AMD EPYC).", "rev-vdW-DF2 single point of a molecule in our DFT code, with a search for lower electronic states, 6 runs (2 to 13 atoms): 18 to 47 s each on 8 vCPUs (AMD EPYC).", "RPBE single point of a molecule in our DFT code, with a search for lower electronic states, 6 runs (2 to 13 atoms): 9 to 24 s each on 8 vCPUs (AMD EPYC, Intel Xeon).", "HSE06-D3(BJ) single point of a molecule in our DFT code, with a search for lower electronic states, 5 runs (2 to 13 atoms): 19 to 41 s each on 8 vCPUs (AMD EPYC).", "ωB97M-V single point of a molecule in our DFT code, with a search for lower electronic states, 3 runs (2 to 5 atoms): 66 to 103 s each on 8 vCPUs (AMD EPYC).", "HSE06-D3(BJ) single point of a molecule in our DFT code, with a search for lower electronic states (13 atoms): 9 s on one H200.", "ωB97M-V single point of a molecule in our DFT code, with a search for lower electronic states, 3 runs (10 to 13 atoms): 17 to 19 s each on one H200.", "a run of our DFT code that needed more memory, 2 runs (10 to 13 atoms): 31 to 49 s each on 8 vCPUs (AMD EPYC).", "r²SCAN+rVV10 single point of the bulk crystal in our DFT code, with a search for lower electronic states (16 atoms): 11 s on 16 vCPUs (AMD EPYC).", "rev-vdW-DF2 single point of the bulk crystal in our DFT code, with a search for lower electronic states (16 atoms): 7 s on 16 vCPUs (AMD EPYC).", "RPBE single point of the bulk crystal in our DFT code, with a search for lower electronic states (16 atoms): 6 s on 16 vCPUs (AMD EPYC).", "HSE06-D3(BJ) single point of the bulk crystal in our DFT code, with a search for lower electronic states (16 atoms): 19 s on one H100.", "ωB97M-V single point of the bulk crystal in our DFT code, with a search for lower electronic states (16 atoms): 21 s on one H100."]}